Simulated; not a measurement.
{"material": "amorphous Ge₂₈Sb₁₉Se₂₇Te₂₆", "family": "infrared chalcogenide glasses", "design": {"base": "Ge", "second": "Te", "second_percent": 26, "third": "Sb", "third_percent": 19, "fourth": "Se", "fourth_percent": 27}, "nominal_atomic_percent": {"Ge": 28.0, "Sb": 19.0, "Se": 27.0, "Te": 26.0}, "method": "A learned potential (a NEP) cooled 6 melts of about 100 atoms (starting temperature 1200 K) at 0.7 to 2.1 K/ps, under 0.3 GPa, and another, PET-MAD, annealed them. r²SCAN+rVV10 then relaxed each glass's atoms and volume at 0 K. The melts were cooled under a load, which was chosen to bring six trial glasses near their measured densities. So fast a quench leaves more disorder than a real glass has, and the composition may really crystallise or unmix. VASP then calculated the cells in r²SCAN+rVV10 at one k-point, without spin. A cell counts as relaxed if no force is over 0.15 eV/Å. A learned potential proposes how the ions follow a strain or a field, and directions in which it slides are pinned. That can leave one cell's modulus a fifth too high. The moduli are Voigt's averages, an upper bound. Neighbours are counted within 0.4 Å of the sum of their covalent radii but not across four-membered rings, and their means are over the atoms. The mean bond length averages each kind of bond's median. The formation energy is from the elements' crystals and molecules, whose runs had their own cutoff and k-meshes, with no correction. The electrons' responses are plain r²SCAN's. The spectrum is of independent electrons on a finer mesh, with the empty bands raised by HSE06's shift. Tauc's line is fitted where α is 100,000 to 400,000 per cm. The index is at 1550 nm, from that spectrum alone. The index leaves out the defects' absorption, below the Tauc gap or under 0.25 eV in r²SCAN. A nearly gapless cell's index can be a fifth from the others'.", "check_against_measurements": {"summary": "Against measurements on chalcogenide films and glasses, this method's mean error, and its root-mean-square error in a change, were: density 3% low and 4% (32 cases, and 1 with no value); Young's modulus 14% low and 20% (32 cases); index 7% high and 11% (18 cases); dielectric constant κ 4% high and 24% (8 cases, and 2 with no value); Tauc gap 22% low and 29% (27 cases). Over amorphous materials of all sorts, they were 1% high and 2% for 50 bond lengths, and 1% high and 13% for 53 coordination numbers. Between like materials the Tauc gap did no better than predicting no change. There were too few cases to judge dielectric constant κ. No formation energy or thermal conductivity was compared.", "properties": {"density": {"bar": "met", "least_change_taken_as_resolved": "10%"}, "Young's modulus": {"bar": "missed, with an error in a change of 20%, against a bar of 13% and 44% for predicting no change", "least_change_taken_as_resolved": "22%"}, "refractive index": {"bar": "missed, with an error in a change of 11%, against a bar of 3.5% and 22% for predicting no change", "least_change_taken_as_resolved": "13%"}, "mean bond length": {"bar": "missed, with an error in a change of 2.7% among films, against a bar of 2% and 22% for predicting no change", "least_change_taken_as_resolved": "4%"}, "mean coordination number": {"bar": "missed, with an error in a change of 13% (15% among films), against a bar of 10% and 69% for predicting no change", "least_change_taken_as_resolved": "17%"}}, "failed": {"Tauc gap, between like materials": "an error in a change of 29%, against a bar of 9% and 24% for predicting no change"}}, "remarks": ["Tauc's line is fitted to the cells' mean r²SCAN spectrum of independent electrons, raised by that much, where α is 100,000 to 400,000 cm⁻¹."], "density_g_per_cm3": {"mean": 5.329, "standard_error": 0.045, "cells": 6}, "youngs_modulus_gpa": {"mean": 23.619, "standard_error": 1.353, "cells": 6}, "refractive_index": {"mean": 4.239, "standard_error": 0.165, "cells": 4}, "static_dielectric_constant": {"mean": 28.842, "standard_error": 0.084, "cells": 2}, "tauc_gap_ev": {"mean": 0.741, "standard_error": 0.062, "cells": 4}, "mean_coordination": {"mean": 2.86, "standard_error": 0.011, "cells": 6}, "mean_bond_length_angstrom": {"mean": 2.669, "standard_error": 0.016, "cells": 6}, "formation_energy_ev_per_atom": {"mean": -0.05, "standard_error": 0.002, "cells": 6}, "reuss_lower_bound_on_youngs_modulus_gpa": 20.801, "neighbours": {"Ge": {"Ge": {"number": 0.488, "median_distance_angstrom": 2.528}, "Sb": {"number": 0.22, "median_distance_angstrom": 2.711}, "Se": {"number": 1.482, "median_distance_angstrom": 2.463}, "Te": {"number": 1.321, "median_distance_angstrom": 2.713}}, "Sb": {"Ge": {"number": 0.325, "median_distance_angstrom": 2.711}, "Sb": {"number": 0.596, "median_distance_angstrom": 2.934}, "Se": {"number": 1.114, "median_distance_angstrom": 2.678}, "Te": {"number": 1.272, "median_distance_angstrom": 2.911}}, "Se": {"Ge": {"number": 1.537, "median_distance_angstrom": 2.463}, "Sb": {"number": 0.784, "median_distance_angstrom": 2.678}}, "Te": {"Ge": {"number": 1.423, "median_distance_angstrom": 2.713}, "Sb": {"number": 0.929, "median_distance_angstrom": 2.911}, "Te": {"number": 0.038, "median_distance_angstrom": 2.899}}}, "spectrum": {"note": "Near and below the gap it includes the defect states that so fast a quench leaves.", "photon_energy_ev": [0.2, 0.7, 1.2, 1.7, 2.2, 2.7, 3.2, 3.7], "epsilon_2": [0.0, 3.298, 5.356, 10.057, 13.563, 15.991, 15.398, 14.168]}, "notes_on_the_results": {"remarks": ["1 of the 6 melts showed Bragg peaks at first, and ended amorphous only when cooled again, faster.", "Cell 3 gave no response to a field. Its gap in r²SCAN is under 0.25 eV, which is too narrow for a finite field.", "Cell 4 gave no response to a field. Its Born charges missed their sum rule by over 0.1 e an atom, as a stalled run's can, and it is left out.", "HSE06's highest filled and lowest empty levels at Γ, which may be a defect's, lie 0.85, 0.90, 0.55, 0.91 eV apart in the cells. It puts the six levels on each side of the gap 0.31 eV further apart, on average, than r²SCAN does.", "The cells' own indices are 4.290, 4.099, 4.681, 3.898, and those cells' mean density is 5.311 g/cm³.", "These cells' mean spectrum absorbs at the index's wavelength (α is about 30,000 cm⁻¹), so that figure is the real part."]}, "run_times": ["melt and quench on a learned NEP in LAMMPS, and an anneal on PET-MAD-S 1.6, 6 runs (96 to 104 atoms): 789 to 1,044 s each on 4 vCPUs (AMD EPYC).", "r²SCAN+rVV10 relaxation in VASP, 6 runs (96 to 104 atoms): 746 to 2,915 s each on 16 vCPUs (AMD EPYC, Intel Xeon).", "r²SCAN response to a field in VASP, 3 runs (96 to 104 atoms): 1,631 to 5,973 s each on 16 vCPUs (AMD EPYC, Intel Xeon).", "r²SCAN+rVV10 force constants in VASP, 2 runs (96 to 104 atoms): 694 to 702 s each on 16 vCPUs (AMD EPYC, Intel Xeon).", "r²SCAN+rVV10 elastic constants in VASP, 6 runs (96 to 104 atoms): 692 to 1,497 s each on 16 vCPUs (AMD EPYC, Intel Xeon).", "HSE06 levels in VASP, 4 runs (96 to 104 atoms): 147 to 268 s each on 16 vCPUs (AMD EPYC, Intel Xeon).", "r²SCAN optical spectrum in VASP, 4 runs (96 to 104 atoms): 448 to 1,194 s each on 16 vCPUs (AMD EPYC, Intel Xeon).", "r²SCAN response to a field in VASP, with no result: 57 s on 16 vCPUs (Intel Xeon)."]}